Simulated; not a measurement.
{"material": "amorphous Si₆₁H₁₆B₁₅O₈ at 2.380 g/cm³", "family": "covalent amorphous films", "design": {"base": "Si", "second": "O", "second_percent": 8, "third": "H", "third_percent": 16, "fourth": "B", "fourth_percent": 15, "packing": 104}, "nominal_atomic_percent": {"B": 15.0, "H": 16.0, "O": 8.0, "Si": 61.0}, "method": "One cell of this glass, which learned potentials quenched from the melt and DFT then relaxed. One cell's values scatter about the glass's. Springs hindered gas molecules from forming while it was hot, and O from bonding to C or H. The density is an input. So fast a quench leaves far more dangling bonds than a real film has, and the composition may really crystallise or unmix. VASP then calculated the cells in r²SCAN+rVV10 at one k-point, without spin. A cell counts as relaxed if no force is over 0.15 eV/Å. A learned potential proposes how the ions follow a strain or a field, and directions in which it slides are pinned. That can leave one cell's modulus a fifth too high. The moduli are Voigt's averages, an upper bound. Neighbours are counted within 0.4 Å of the sum of their covalent radii but not across four-membered rings, and their means are over the atoms other than hydrogen. The mean bond length averages each kind of bond's median, and leaves out bonds to hydrogen. The formation energy is from the elements' crystals and molecules, whose runs had their own cutoff and k-meshes, with no correction. The electrons' responses are plain r²SCAN's. The spectrum is of independent electrons on a finer mesh, with the empty bands raised by HSE06's shift. The index is at 633 nm, from ε∞ in a finite field, with that spectrum's dispersion. A defect's absorption can pull a cell's index below √ε∞.", "check_against_measurements": {"summary": "Against measurements on deposited films, at their measured densities, this method's mean error, and its root-mean-square error in a change, were: Young's modulus 15% high and 31% (9 cases, and 4 with no value); index 31% high and 76% (10 cases, and 7 with no value); dielectric constant κ 4% low and 23% (13 cases, and 1 with no value). Over amorphous materials of all sorts, they were 1% high and 2% for 50 bond lengths, and 1% high and 13% for 53 coordination numbers. The index did no better than predicting no change. No formation energy or thermal conductivity was compared.", "properties": {"Young's modulus": {"bar": "missed, with an error in a change of 31%, against a bar of 22% and 143% for predicting no change", "least_change_taken_as_resolved": "37%"}, "dielectric constant κ": {"bar": "missed, with an error in a change of 23%, against a bar of 15% and 40% for predicting no change", "least_change_taken_as_resolved": "27%"}, "mean bond length": {"bar": "missed, with an error in a change of 2.7% among films, against a bar of 2% and 22% for predicting no change", "least_change_taken_as_resolved": "4%"}, "mean coordination number": {"bar": "missed, with an error in a change of 13% (15% among films), against a bar of 10% and 69% for predicting no change", "least_change_taken_as_resolved": "17%"}}, "failed": {"refractive index": "an error in a change of 76%, against a bar of 3.5% and 18% for predicting no change"}}, "atoms_in_the_cell": {"B": 17, "H": 17, "O": 9, "Si": 68}, "density_g_per_cm3": 2.38, "youngs_modulus_gpa": 111.682, "mean_coordination": 4.0, "mean_bond_length_angstrom": 2.16, "formation_energy_ev_per_atom": -0.058, "pressure_gpa": 3.096, "bulk_modulus_gpa": 76.614, "shear_modulus_gpa": 44.423, "hse06_gap_between_levels_at_gamma_ev": 0.28, "failures": ["It gave no response to a field. Its gap in r²SCAN is under 0.25 eV, which is too narrow for a finite field."], "structure_from_the_learned_potential": {"cubic_cell_side_angstrom": 11.63, "positions_angstrom": {"B": [[2.368, 6.007, 11.408], [5.407, 3.531, 10.835], [11.041, 9.826, 7.984], [8.313, 9.776, 8.979], [9.452, 6.198, 10.753], [8.14, 6.922, 5.627], [6.727, 1.679, 3.236], [11.554, 8.95, 11.189], [9.584, 3.239, 1.965], [6.411, 1.107, 1.666], [8.502, 3.148, 0.784], [4.33, 6.347, 1.168], [10.586, 11.319, 7.061], [9.492, 10.622, 8.1], [8.079, 9.849, 7.333], [3.012, 10.232, 8.392], [9.928, 9.537, 9.305]], "H": [[4.632, 4.442, 10.759], [0.438, 10.252, 2.444], [2.099, 7.713, 2.264], [11.103, 0.449, 9.853], [5.053, 6.705, 0.259], [10.34, 9.669, 10.446], [1.962, 2.693, 10.488], [8.705, 8.703, 0.26], [4.241, 9.049, 10.867], [10.775, 8.596, 0.396], [9.673, 7.264, 10.066], [0.377, 10.143, 8.595], [10.251, 2.06, 8.704], [10.498, 6.26, 11.322], [10.326, 11.308, 5.885], [0.559, 9.956, 11.38], [5.24, 2.76, 9.911]], "O": [[1.134, 5.421, 11.312], [0.403, 7.966, 10.381], [0.402, 4.824, 7.942], [2.33, 9.403, 9.326], [1.614, 7.136, 8.198], [1.025, 1.84, 8.411], [11.532, 6.13, 1.926], [2.773, 6.997, 10.541], [3.176, 5.586, 0.771]], "Si": [[9.285, 4.473, 9.721], [8.029, 10.019, 0.548], [3.512, 4.246, 8.136], [7.863, 1.35, 0.355], [0.273, 4.832, 0.964], [6.955, 10.525, 10.202], [6.359, 6.278, 6.24], [3.866, 0.98, 6.005], [3.566, 8.012, 2.111], [5.312, 8.982, 9.848], [3.638, 0.419, 11.472], [0.792, 7.814, 4.81], [7.445, 1.127, 9.666], [4.352, 7.451, 6.126], [0.645, 2.441, 5.444], [3.691, 4.462, 4.443], [7.12, 9.405, 2.627], [5.009, 2.172, 0.725], [1.764, 5.63, 7.577], [8.572, 7.766, 8.907], [3.367, 10.29, 1.374], [8.291, 0.851, 4.184], [10.026, 1.44, 2.716], [3.783, 3.012, 2.598], [2.435, 6.229, 5.44], [9.87, 11.429, 1.034], [5.753, 5.237, 2.212], [8.546, 1.947, 6.223], [11.012, 8.403, 6.574], [0.547, 0.873, 7.116], [7.066, 3.593, 9.343], [10.42, 4.678, 7.642], [9.498, 6.713, 7.068], [5.788, 5.38, 8.385], [9.276, 4.3, 3.607], [6.338, 10.526, 6.711], [7.249, 7.071, 2.31], [1.799, 7.916, 9.591], [5.342, 11.176, 2.206], [6.921, 4.224, 0.382], [11.141, 1.066, 11.19], [9.3, 1.043, 8.195], [4.618, 9.224, 7.643], [10.988, 7.28, 2.998], [2.835, 3.08, 6.09], [4.127, 8.773, 4.252], [10.342, 3.306, 11.504], [2.505, 2.283, 8.974], [7.747, 6.417, 0.123], [5.757, 10.354, 4.4], [1.69, 1.642, 0.073], [8.902, 6.544, 3.827], [5.795, 4.252, 5.376], [5.544, 0.867, 7.687], [10.554, 9.618, 2.466], [8.769, 8.795, 5.828], [1.767, 11.091, 2.943], [10.19, 3.486, 5.643], [6.515, 7.051, 9.916], [2.094, 9.744, 4.771], [3.79, 0.333, 9.153], [8.878, 10.202, 4.007], [4.856, 1.223, 3.897], [7.014, 3.629, 3.534], [0.659, 1.503, 3.322], [1.588, 3.072, 1.889], [6.571, 2.85, 7.072], [2.282, 11.012, 6.682]]}}, "structure_relaxed_by_dft": {"cubic_cell_side_angstrom": 11.63, "positions_angstrom": {"B": [[2.363, 5.967, 11.392], [5.462, 3.57, 10.792], [11.045, 9.779, 8.016], [8.287, 9.888, 9.079], [9.452, 6.188, 10.834], [8.152, 6.943, 5.604], [6.785, 1.7, 3.209], [11.47, 8.904, 11.15], [9.678, 3.253, 1.904], [6.427, 1.098, 1.623], [8.533, 3.078, 0.769], [4.299, 6.342, 1.177], [10.629, 11.324, 7.129], [9.481, 10.557, 8.077], [8.034, 9.736, 7.428], [2.973, 10.258, 8.46], [9.906, 9.482, 9.323]], "H": [[4.665, 4.463, 10.718], [0.5, 10.23, 2.328], [2.038, 7.743, 2.227], [11.119, 0.355, 9.783], [5.043, 6.73, 0.287], [10.319, 9.632, 10.472], [2.007, 2.775, 10.547], [8.665, 8.817, 0.292], [4.201, 9.032, 10.882], [10.7, 8.522, 0.37], [9.557, 7.216, 10.14], [0.362, 10.081, 8.663], [10.191, 2.116, 8.734], [10.456, 6.169, 11.482], [10.386, 11.318, 5.936], [0.471, 9.915, 11.361], [5.156, 2.605, 10.121]], "O": [[1.132, 5.371, 11.298], [0.369, 7.928, 10.354], [0.402, 4.85, 8.038], [2.313, 9.407, 9.38], [1.651, 7.165, 8.162], [1.058, 1.853, 8.462], [11.595, 6.107, 1.936], [2.749, 6.974, 10.533], [3.186, 5.55, 0.752]], "Si": [[9.244, 4.48, 9.773], [7.991, 10.126, 0.597], [3.518, 4.277, 8.126], [7.88, 1.291, 0.299], [0.242, 4.798, 0.942], [6.853, 10.571, 10.255], [6.355, 6.306, 6.227], [3.876, 0.994, 5.992], [3.517, 8.008, 2.103], [5.241, 8.984, 9.833], [3.618, 0.431, 11.452], [0.77, 7.784, 4.808], [7.462, 1.113, 9.591], [4.327, 7.444, 6.087], [0.648, 2.457, 5.491], [3.709, 4.429, 4.396], [7.132, 9.465, 2.705], [5.007, 2.162, 0.727], [1.752, 5.638, 7.568], [8.45, 7.918, 8.773], [3.38, 10.293, 1.363], [8.35, 0.89, 4.163], [10.072, 1.475, 2.693], [3.738, 2.927, 2.579], [2.423, 6.192, 5.396], [9.918, 11.475, 1.019], [5.831, 5.373, 2.183], [8.596, 1.996, 6.185], [11.037, 8.335, 6.628], [0.563, 0.9, 7.167], [7.053, 3.623, 9.261], [10.426, 4.686, 7.706], [9.462, 6.687, 7.086], [5.787, 5.42, 8.383], [9.358, 4.337, 3.536], [6.318, 10.47, 6.751], [7.314, 7.164, 2.301], [1.779, 7.905, 9.593], [5.413, 11.129, 2.122], [6.957, 4.169, 0.374], [11.153, 1.038, 11.091], [9.334, 1.051, 8.136], [4.558, 9.217, 7.614], [11.021, 7.275, 2.968], [2.858, 3.094, 6.085], [4.083, 8.792, 4.234], [10.364, 3.255, 11.464], [2.531, 2.315, 9.034], [7.702, 6.413, 0.124], [5.661, 10.453, 4.434], [1.662, 1.616, 0.056], [8.94, 6.572, 3.812], [5.849, 4.305, 5.262], [5.568, 0.846, 7.656], [10.578, 9.614, 2.422], [8.799, 8.795, 5.891], [1.757, 11.072, 2.948], [10.22, 3.586, 5.635], [6.491, 7.075, 9.895], [2.046, 9.742, 4.794], [3.812, 0.358, 9.151], [8.947, 10.226, 4.065], [4.938, 1.198, 3.899], [7.124, 3.651, 3.452], [0.673, 1.492, 3.362], [1.553, 3.047, 1.882], [6.57, 2.835, 6.976], [2.293, 11.023, 6.687]]}}, "run_times": ["melt and quenches on learned NEPs in LAMMPS, and an anneal on PET-MAD-S 1.6, 6 runs (110 to 115 atoms): 3,017 to 5,046 s each on 4 vCPUs (AMD EPYC, Intel Xeon).", "r²SCAN+rVV10 relaxation in VASP, 6 runs (110 to 115 atoms): 624 to 1,334 s each on 16 vCPUs (AMD EPYC, Intel Xeon).", "r²SCAN response to a field in VASP, with no result, 2 runs: 68 to 71 s each on 16 vCPUs (Intel Xeon).", "r²SCAN+rVV10 elastic constants in VASP, 6 runs (110 to 115 atoms): 814 to 2,216 s each on 16 vCPUs (Intel Xeon).", "HSE06 levels in VASP, 4 runs (111 to 115 atoms): 81 to 116 s each on 16 vCPUs (AMD EPYC, Intel Xeon).", "r²SCAN optical spectrum in VASP, 4 runs (111 to 115 atoms): 496 to 1,134 s each on 16 vCPUs (AMD EPYC, Intel Xeon).", "r²SCAN response to a field in VASP, 2 runs (111 to 115 atoms): 1,021 to 1,461 s each on 16 vCPUs (Intel Xeon).", "r²SCAN+rVV10 force constants in VASP, 2 runs (111 to 115 atoms): 413 to 813 s each on 16 vCPUs (AMD EPYC, Intel Xeon)."]}